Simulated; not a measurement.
{"formula": "SrZrO3", "space_group": "Pm-3m", "property": "surface energy and band edges", "of": {"face": "(1 0 0)", "terminations": ["ZrO2, with SrO at 2.07 Å beneath it as cut", "SrO, with ZrO2 at 2.07 Å beneath it as cut"]}, "method": {"name": "r²SCAN on a slab, with HSE06 for the band edges that are marked so", "program": "dft", "known_error": "In our tests on ten faces, ionisation energies were on average 0.4 eV off in HSE06 and 0.8 in r²SCAN, and up to 1.1 and 1.7 too low (MgO), and seven faces' affinities 0.3 and 0.4 eV off on average, and up to 0.9 and 1.2; the surface energy is untested."}, "notes": ["The band edges are the crystal's own, and leave out the face's states in the gap, which either side may hold.", "The cut breaks 23.3 Sr–O (2.93 Å) and 5.8 Zr–O (2.07 Å) bonds per nm², for the two new faces together.", "The slab's two sides differ, so its energy and stress are their means, and any pair of numbers is in the order of the terminations.", "The slab is bare and stoichiometric. A learned potential (PET-OMat) chose its cut and starting positions, from which r²SCAN relaxed it, with its middle held. A reconstruction may have been missed.", "The remaining notes are on the crystal's structure and ground state.", "The gap in r²SCAN is typically 20 to 30% too narrow, by our tests."], "caution": "Some of these results are doubtful; see the notes after them.", "values": {"mean_surface_energy_J_per_m2": 1.17, "ionisation_energy_eV": [4.96, 4.79], "electron_affinity_eV": [1.05, 0.88], "ionisation_energy_hse06_eV": [5.51, 5.45], "electron_affinity_hse06_eV": [0.64, 0.58], "filled_surface_states_above_valence_top_eV": 0.25, "mean_tensile_surface_stress_averaged_over_directions_N_per_m": 1.3, "outer_atoms_move_out_from_slab_middle_A": [{"Zr": -0.11, "O": -0.11}, {"Sr": -0.3, "O": 0.01}]}, "structure": {"cell": {"a": 4.147}, "sites": [["Sr", "1a", 0, 0, 0], ["Zr", "1b", 0.5, 0.5, 0.5], ["O", "3c", 0, 0.5, 0.5]], "relaxed_in": "r²SCAN", "starting_structure": "a calculated one from the Materials Project", "slab": {"atoms": 30, "thickness_A": 24.9, "surface_cell": {"a": 4.15, "b": 4.15, "gamma": 90.0}}}, "ground_state": {"method": "r²SCAN", "program": "dft", "energy_above_hull_meV_per_atom": 51, "magnetic_order": "none"}, "notes_on_the_results": {"notes": ["Another cut of this face, which the learned potential puts about as low or lower, wasn't calculated to the end or failed a check.", "The remaining notes are on the crystal's structure and ground state.", "The crystal lies 51 meV per atom above another structure of this formula, a measured one (COD 1528398) in space group Pnma."]}, "run_times": {"this_property": ["The learned potential PET-OMat, first guess at the structure, which DFT may not use (5 atoms): 10 s on 4 vCPUs (AMD EPYC).", "The learned potential PET-OMat, screening and relaxations of candidate slabs, 3 runs (at most 128 atoms): from 1.7 min (1 face) to 2.9 min (7 faces) on 16 vCPUs, summing to 6.6 min.", "r²SCAN single point, 15 runs: from 6 s (5 atoms, 150 k-points) to 66 s (35 atoms, 20 k-points, cell with vacuum) on 4 vCPUs (AMD EPYC), summing to 6.0 min.", "r²SCAN single point, 9 runs (cell with vacuum): from 16 s (30 atoms, 15 k-points) to 57 s (90 atoms, 9 k-points) on 16 vCPUs (AMD EPYC), summing to 4.3 min.", "r²SCAN relaxation in a fixed cell (20 atoms, 16 k-points, cell with vacuum, 6 steps): 23 s on 4 vCPUs (AMD EPYC).", "r²SCAN relaxation in a fixed cell, 11 runs (cell with vacuum): from 14 s (30 atoms, 16 k-points, 6 steps) to 1.7 min (90 atoms, 4 k-points, 9 steps) on 16 vCPUs (AMD EPYC), summing to 7.3 min.", "r²SCAN single point with band energies, 6 runs (cell with vacuum): from 18 s (30 atoms, 25 k-points, bands at 23 k-points) to 2.0 min (90 atoms, 9 k-points, bands at 14 k-points) on 16 vCPUs (AMD EPYC), summing to 6.3 min.", "r²SCAN single point with band energies (5 atoms, 5×5×5 k-mesh, bands at 1 k-point): 4 s on 4 vCPUs (AMD EPYC).", "HSE06 single point with band energies (5 atoms, 5×5×5 k-mesh, bands at 1 k-point): 8 s on 16 vCPUs (AMD EPYC).", "HSE06 single point, 4 runs (cell with vacuum): from 33 s (20 atoms, 9 k-points) to 93 min (60 atoms, 4 k-points) on 16 vCPUs (AMD EPYC), summing to 99 min.", "Together these used 33 vCPU-hours.", "These runs were for 6 cuts of its faces together."]}}